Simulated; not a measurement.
{"material": "amorphous SiO₂/largely crystalline HfO₂ with an oxide layer of 75% P and 25% Sr", "family": "dipole layers between amorphous silica and largely crystalline hafnia", "design": {"dopant": "Sr", "codopant": "P", "share": 75}, "added_cations_1e14_per_cm2": {"P": 5.44, "Sr": 1.81}, "method": "Learned potentials made this structure. NEP89 quenched the two films, and PET-MAD relaxed them, and then, with every mass set to 25 u, melted the middle of the stack at 5000 K, held it at 3200 K for 4.5 ps, cooled it to 1400 K in 9 ps and then to 100 K, and relaxed it. r²SCAN at 500 eV (PAW, Γ point, dipole correction) then relaxed it for up to 12 steps, towards 0.12 eV/Å. Atoms tagged 0 stayed where the potentials put them, and those tagged 2 moved as one body. The undoped stacks' and crystalline oxides' values were calculated beforehand in the DFT code, with the same PAW files. A threshold shift is the vacuum step of a blank, which is the same stack with a layer of HfO₂, less this stack's. In trials with P alone, no chain of bonds joined the silica to the hafnia in 3 of 16 cells. The shift of such a cell is that of two separate faces with the oxide between them, and not of a bonded gate stack.", "check_against_measurements": "This method missed its check: for six elements, differences between mean shifts were 0.32 V off, where 0.25 was allowed and predicting no change gives 0.44. That supports a large change's direction, and not its size. The other quantities are unchecked. No measured shift was compared for P. Measured with Sr alone, in other stacks: the most negative of five caps of unknown dose (Kirsch et al., Applied Physics Letters, 2008), whose shifts were 0.25 to 0.6 V in size (Sivasubramani et al., VLSI Symposium 2007).", "limits": "There is no silicon channel, gate metal or fixed charge, and the layer was put at the interface by hand. The potentials have no explicit long-range electrostatics. PET-MAD's energies favour large dipoles more than r²SCAN's do, so it probably exaggerates differences between layers. The slab's free faces can set its gap. The melt's height is fixed by an assumed volume for each oxide, which the added thickness mostly repeats.", "note": "This is one small glass. Its step scatters from glass to glass by 0.6 to 1.2 V, depending on the layer, so only the mean of many is a prediction. A state's shares are as the DFT code divides it among the atoms, and another division would give other shares.", "zero_of_the_shifts": "The blank only adds HfO₂ to HfO₂, which should shift nothing, yet its vacuum step lies 0.26 ± 0.05 V from that of the stack with no layer, for an unknown cause. So the zero of these shifts is unsure by about that much, and those from the blank were mostly more negative than the measured ones.", "threshold_shift_of_all_cells_V": {"mean": -0.526, "standard_error": 0.096, "cells": 126, "mean_from_the_stack_with_no_layer": -0.262}, "r2SCAN": {"vacuum_step_hafnia_less_silica_eV": -1.667, "slab_gap_eV": 4.172, "highest_filled_state_shares": {"O": 0.96, "Si": 0.0, "Hf": 0.01, "P": 0.02, "Sr": 0.01}, "lowest_empty_state_shares": {"O": 0.4, "Si": 0.0, "Hf": 0.6, "P": 0.0, "Sr": 0.0}, "threshold_shift_V": 0.108, "largest_force_left_eV_per_angstrom": 0.105, "dopants": {"P": {"effective_coordination_number": 3.87, "oxygen_bond_angstrom": 1.535, "share_of_its_oxygens_on_Si": 0.14, "share_of_its_oxygens_on_Hf": 0.55}, "Sr": {"effective_coordination_number": 5.12, "oxygen_bond_angstrom": 2.555, "share_of_its_oxygens_on_Si": 0.33, "share_of_its_oxygens_on_Hf": 0.25}}, "Si_O_Si_bridges": 47, "oxygens_on_one_Si": 3, "O_O_bonds": 0}, "structure_from_the_learned_potentials": {"cell_angstrom": [10.5, 10.5, 30.0], "elements": "O O Si O O O O Si Si O O Si O O O Si O O Si Si Si O O Si O O O Si O O Si Si O O O O O Si Si O O O Si Si O O Si O O Si O O O O O O O O O Si O Si Si O O O O Si Si O O Si O Hf O Hf O Hf Hf O O Hf Hf O O O O Hf O O O O O O O Hf O Hf O Hf O Hf O O Hf O O Hf O O O Hf O Hf O O O O O Hf O O O Hf O O O O Hf Hf O Hf Hf Hf O O O Hf O O O O O Hf O P O Sr O O P O O O O O P P O O Sr O O O P O O P O", "tags": "0111010001010011100100100000110011000100101011101110101000011010111101111122111211212222112221121111121221112222222211111211121212211212222112221111111111111111111111111", "positions_angstrom": [[2.293, 9.936, 7.154], [7.588, 0.668, 10.202], [4.072, 7.864, 13.225], [2.538, 5.541, 10.751], [10.026, 10.475, 7.359], [8.273, 7.18, 12.234], [7.614, 9.796, 6.05], [3.198, 8.731, 6.56], [0.568, 2.601, 8.627], [3.784, 1.36, 12.473], [9.346, 1.275, 5.262], [3.724, 10.495, 11.581], [1.461, 1.271, 8.635], [9.196, 4.045, 5.394], [5.842, 2.874, 11.866], [7.024, 6.049, 9.585], [5.527, 7.094, 13.225], [6.15, 9.936, 8.206], [1.002, 10.329, 8.054], [7.131, 3.757, 11.49], [3.392, 6.002, 7.436], [3.493, 7.612, 7.712], [7.144, 4.976, 12.61], [0.441, 7.893, 5.759], [5.853, 1.203, 6.244], [0.282, 7.858, 7.401], [1.754, 5.787, 7.502], [6.083, 5.442, 6.701], [8.442, 6.808, 9.804], [4.811, 0.228, 10.35], [0.398, 6.431, 8.211], [9.341, 2.633, 6.183], [7.163, 4.457, 10.022], [3.626, 3.261, 10.683], [2.081, 8.043, 5.487], [0.166, 2.857, 7.085], [4.703, 9.292, 6.078], [2.902, 4.336, 9.722], [6.062, 10.117, 6.589], [10.09, 9.16, 5.178], [2.993, 5.525, 15.189], [6.029, 2.026, 8.705], [1.742, 5.948, 12.097], [9.2, 10.286, 5.954], [0.778, 9.457, 9.366], [1.464, 3.766, 9.26], [0.582, 9.852, 10.908], [9.614, 5.577, 7.616], [10.094, 0.624, 11.226], [4.256, 2.856, 12.116], [9.672, 2.395, 9.437], [6.267, 6.156, 8.144], [4.297, 9.228, 12.403], [4.55, 5.86, 6.234], [2.127, 10.192, 11.378], [10.116, 6.56, 5.247], [7.469, 5.895, 5.928], [5.995, 3.833, 6.705], [8.076, 2.392, 7.163], [6.131, 0.557, 9.421], [1.22, 8.364, 15.264], [9.087, 5.544, 6.039], [8.921, 1.563, 10.608], [3.85, 4.76, 8.406], [10.27, 8.582, 11.472], [2.733, 7.098, 12.696], [6.062, 6.648, 10.772], [9.638, 7.126, 11.003], [6.465, 2.39, 7.187], [8.408, 2.754, 11.644], [0.328, 6.709, 9.765], [6.763, 6.594, 12.25], [6.514, 4.563, 21.215], [8.078, 0.474, 20.707], [4.696, 0.474, 22.812], [8.188, 1.736, 24.391], [1.241, 7.148, 19.02], [1.222, 5.824, 20.689], [2.377, 5.831, 17.462], [6.434, 2.887, 24.82], [1.248, 4.666, 18.792], [6.123, 7.754, 18.545], [9.934, 4.321, 23.289], [9.873, 9.938, 21.032], [4.695, 5.724, 22.807], [9.941, 0.445, 24.766], [1.184, 0.479, 22.808], [4.69, 6.983, 24.389], [9.484, 7.209, 14.955], [8.22, 4.749, 19.274], [9.943, 8.136, 24.818], [8.191, 8.452, 23.005], [4.692, 8.45, 23.0], [8.076, 7.635, 19.126], [3.825, 6.556, 18.882], [4.688, 1.736, 24.392], [3.251, 1.309, 19.803], [4.468, 5.705, 20.749], [5.873, 5.982, 17.444], [6.823, 3.192, 19.625], [5.062, 4.365, 19.29], [1.185, 1.736, 24.39], [2.882, 7.111, 21.1], [1.185, 3.203, 22.999], [1.187, 6.987, 24.385], [3.037, 9.724, 21.191], [6.872, 9.34, 17.341], [10.029, 3.532, 19.274], [6.444, 0.446, 24.763], [4.688, 3.198, 22.997], [2.937, 5.694, 24.751], [9.94, 9.573, 23.292], [8.183, 5.729, 22.808], [2.936, 4.317, 23.286], [8.185, 3.202, 23.001], [1.179, 5.727, 22.805], [2.176, 3.135, 15.134], [2.878, 7.888, 17.074], [6.11, 6.949, 20.396], [10.029, 8.471, 19.263], [2.849, 4.537, 21.174], [2.938, 8.134, 24.817], [1.302, 9.667, 19.222], [4.806, 0.326, 20.613], [10.144, 4.501, 21.11], [6.438, 5.694, 24.764], [9.93, 7.071, 20.768], [6.438, 8.136, 24.822], [2.897, 8.351, 19.52], [6.443, 9.569, 23.294], [8.196, 0.478, 22.81], [1.487, 0.615, 20.59], [8.046, 6.132, 20.669], [6.436, 4.321, 23.291], [8.6, 2.332, 20.221], [9.935, 2.888, 24.818], [2.938, 0.444, 24.759], [8.189, 6.984, 24.393], [2.937, 2.885, 24.816], [3.914, 3.868, 13.391], [0.666, 1.949, 19.456], [1.19, 8.453, 22.995], [9.934, 5.695, 24.761], [2.941, 9.569, 23.292], [6.55, 9.737, 21.155], [5.274, 4.58, 17.739], [1.634, 4.721, 13.24], [9.423, 4.954, 13.973], [10.074, 8.321, 17.19], [8.78, 10.24, 18.748], [2.705, 4.292, 14.357], [8.089, 0.924, 16.558], [9.25, 3.0, 17.481], [6.266, 3.455, 17.504], [0.664, 6.179, 16.431], [9.017, 2.741, 15.016], [7.604, 0.098, 17.772], [9.351, 2.02, 16.281], [6.129, 1.823, 20.915], [2.804, 10.204, 16.128], [2.259, 1.775, 17.211], [3.71, 8.29, 14.778], [3.862, 4.353, 17.194], [0.11, 6.132, 12.047], [0.01, 7.511, 15.979], [6.733, 0.954, 18.724], [0.094, 1.201, 16.375], [2.659, 8.768, 15.82], [4.749, 9.183, 19.172]]}, "structure_after_r2SCAN": {"cell_angstrom": [10.5, 10.5, 30.0], "elements": "O O Si O O O O Si Si O O Si O O O Si O O Si Si Si O O Si O O O Si O O Si Si O O O O O Si Si O O O Si Si O O Si O O Si O O O O O O O O O Si O Si Si O O O O Si Si O O Si O Hf O Hf O Hf Hf O O Hf Hf O O O O Hf O O O O O O O Hf O Hf O Hf O Hf O O Hf O O Hf O O O Hf O Hf O O O O O Hf O O O Hf O O O O Hf Hf O Hf Hf Hf O O O Hf O O O O O Hf O P O Sr O O P O O O O O P P O O Sr O O O P O O P O", "tags": "0111010001010011100100100000110011000100101011101110101000011010111101111122111211212222112221121111121221112222222211111211121212211212222112221111111111111111111111111", "positions_angstrom": [[2.293, 9.936, 7.154], [7.629, 0.629, 10.17], [4.299, 7.774, 13.124], [2.675, 5.479, 10.752], [10.026, 10.475, 7.359], [8.436, 6.965, 12.229], [7.614, 9.796, 6.05], [3.198, 8.731, 6.56], [0.568, 2.601, 8.627], [3.884, 1.239, 12.44], [9.346, 1.275, 5.262], [3.797, 10.384, 11.528], [1.461, 1.271, 8.635], [9.196, 4.045, 5.394], [5.919, 2.742, 11.614], [7.126, 6.014, 9.538], [5.728, 6.989, 13.186], [6.15, 9.936, 8.206], [1.002, 10.329, 8.054], [7.215, 3.664, 11.386], [3.392, 6.002, 7.436], [3.493, 7.612, 7.712], [7.198, 4.812, 12.563], [0.441, 7.893, 5.759], [5.853, 1.203, 6.244], [0.282, 7.858, 7.401], [1.754, 5.787, 7.502], [6.083, 5.442, 6.701], [8.519, 6.812, 9.782], [4.833, 0.213, 10.293], [0.398, 6.431, 8.211], [9.341, 2.633, 6.183], [7.318, 4.411, 9.943], [3.601, 3.117, 10.597], [2.081, 8.043, 5.487], [0.166, 2.857, 7.085], [4.703, 9.292, 6.078], [2.923, 4.277, 9.7], [6.062, 10.117, 6.589], [10.09, 9.16, 5.178], [3.587, 5.455, 15.001], [6.029, 2.026, 8.705], [1.906, 5.912, 12.099], [9.2, 10.286, 5.954], [0.809, 9.433, 9.354], [1.452, 3.773, 9.263], [0.643, 9.775, 10.909], [9.614, 5.577, 7.616], [10.152, 0.551, 11.213], [4.354, 2.702, 11.961], [9.688, 2.353, 9.436], [6.267, 6.156, 8.144], [4.469, 9.11, 12.25], [4.55, 5.86, 6.234], [2.199, 10.078, 11.376], [10.116, 6.56, 5.247], [7.469, 5.895, 5.928], [5.995, 3.833, 6.705], [8.076, 2.392, 7.163], [6.162, 0.554, 9.405], [1.705, 8.063, 15.169], [9.087, 5.544, 6.039], [8.977, 1.482, 10.598], [3.85, 4.76, 8.406], [10.338, 8.506, 11.481], [2.914, 7.052, 12.673], [6.173, 6.539, 10.761], [9.741, 7.036, 11.012], [6.465, 2.39, 7.187], [8.487, 2.675, 11.639], [0.401, 6.651, 9.768], [6.91, 6.434, 12.214], [7.223, 3.995, 20.899], [8.768, -0.031, 20.426], [5.429, -0.11, 22.512], [8.921, 1.152, 24.091], [1.912, 6.603, 18.792], [1.933, 5.258, 20.404], [3.015, 5.38, 17.161], [7.167, 2.303, 24.52], [1.943, 4.106, 18.463], [6.843, 7.25, 18.286], [10.667, 3.737, 22.988], [10.566, 9.386, 20.77], [5.428, 5.14, 22.506], [10.674, -0.139, 24.465], [1.917, -0.105, 22.507], [5.423, 6.399, 24.088], [9.996, 6.829, 14.82], [8.938, 4.239, 18.979], [10.676, 7.552, 24.518], [8.924, 7.868, 22.704], [5.425, 7.866, 22.699], [8.768, 7.126, 18.935], [4.503, 6.024, 18.558], [5.421, 1.152, 24.091], [3.958, 0.797, 19.552], [5.169, 5.142, 20.435], [6.62, 5.504, 17.16], [7.547, 2.657, 19.254], [5.767, 3.836, 18.94], [1.918, 1.152, 24.09], [3.61, 6.542, 20.802], [1.918, 2.619, 22.698], [1.92, 6.403, 24.084], [3.762, 9.176, 20.901], [7.599, 8.804, 17.079], [10.724, 2.991, 18.995], [7.177, -0.139, 24.462], [5.42, 2.614, 22.696], [3.67, 5.11, 24.45], [10.673, 8.989, 22.991], [8.916, 5.145, 22.507], [3.669, 3.733, 22.986], [8.918, 2.618, 22.7], [1.912, 5.143, 22.504], [2.502, 3.224, 15.206], [3.421, 7.503, 16.92], [6.786, 6.398, 20.116], [10.713, 7.942, 19.093], [3.571, 3.961, 20.867], [3.671, 7.55, 24.516], [1.99, 9.119, 19.003], [5.516, -0.216, 20.322], [10.888, 3.904, 20.825], [7.171, 5.11, 24.464], [10.628, 6.483, 20.546], [7.171, 7.551, 24.521], [3.589, 7.822, 19.233], [7.176, 8.985, 22.994], [8.929, -0.106, 22.509], [2.212, 0.082, 20.313], [8.726, 5.585, 20.396], [7.169, 3.736, 22.99], [9.296, 1.823, 19.955], [10.668, 2.304, 24.518], [3.671, -0.14, 24.458], [8.922, 6.4, 24.092], [3.67, 2.301, 24.516], [4.126, 3.718, 13.243], [1.359, 1.406, 19.178], [1.923, 7.869, 22.694], [10.667, 5.111, 24.46], [3.674, 8.985, 22.991], [7.263, 9.191, 20.843], [5.982, 4.107, 17.396], [1.888, 4.7, 13.267], [9.64, 4.612, 13.844], [10.622, 7.883, 17.053], [9.469, 9.74, 18.505], [3.045, 4.246, 14.263], [8.857, 0.309, 16.217], [9.789, 2.407, 17.287], [6.97, 2.987, 17.13], [1.239, 5.795, 16.231], [9.505, 2.353, 14.806], [8.334, -0.428, 17.473], [9.97, 1.566, 15.989], [6.855, 1.272, 20.572], [3.203, 9.892, 16.267], [2.891, 1.578, 17.058], [4.12, 8.264, 14.666], [4.585, 3.929, 16.81], [0.281, 6.041, 12.037], [0.547, 7.109, 15.824], [7.443, 0.485, 18.343], [0.805, 0.912, 15.975], [3.098, 8.505, 15.791], [5.45, 8.654, 18.89]]}, "run_times": ["melt and quench of 2 cells with the learned potential PET-MAD, 64 runs (169 atoms): 3,320 to 8,867 s each on 4 vCPUs (AMD EPYC).", "r²SCAN relaxation, 127 runs (169 atoms): 142 to 1,340 s each on 16 vCPUs (AMD EPYC, Intel Xeon).", "HSE06 single point, 4 runs (169 atoms): 420 to 1,516 s each on 16 vCPUs (AMD EPYC, Intel Xeon)."]}